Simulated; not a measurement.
{"material": "amorphous Al₆₃Hf₁₅Zr₁₅Y₇ oxynitride with 40% N", "nominal_atomic_percent": {"Al": 26.53, "Hf": 6.32, "N": 23.16, "O": 34.74, "Y": 2.95, "Zr": 6.32}, "how_its_cells_were_made": "The learned potential PET-MAD-S 1.6 cooled 6 melts of about 97 atoms (starting temperature 3300 to 3800 K) at 72 to 84 K/ps, with its pressure corrected to DFT's, to 45% of their starting temperature, and then to 300 K in a few ps. VASP, in r²SCAN+rVV10 without spin, then relaxed each glass's atoms and volume at 0 K. Springs kept the hot anions from pairing. So fast a quench leaves more disorder than a real glass has, and the composition may really crystallise or unmix.", "cell": "Number 4 of 6. One cell's values scatter about the glass's.", "atoms_in_the_cell": {"Al": 27, "Hf": 7, "N": 23, "O": 35, "Y": 2, "Zr": 6}, "structure": {"method": "A learned potential's quench, last relaxed in r²SCAN+rVV10 by our DFT code.", "cubic_cell_side_angstrom": 10.601, "positions_angstrom": {"Al": [[4.11, 2.81, 7.68], [10.24, 4.43, 10.59], [9.6, 7.78, 4.45], [1.11, 2.4, 6.25], [8.79, 1.75, 0.09], [9.62, 8.18, 8.33], [9.4, 4.36, 4.78], [0.7, 5.84, 8.3], [8.0, 9.97, 3.12], [6.12, 0.96, 9.17], [3.72, 2.8, 4.83], [2.07, 7.64, 10.31], [4.8, 6.47, 0.75], [4.01, 6.84, 4.12], [3.96, 6.14, 7.24], [1.84, 0.68, 3.9], [3.96, 0.17, 6.2], [8.44, 6.44, 6.64], [1.11, 2.51, 9.37], [3.4, 1.95, 0.04], [1.77, 8.65, 5.29], [6.33, 1.29, 1.38], [8.28, 4.02, 2.13], [4.75, 8.54, 9.09], [3.98, 4.63, 9.74], [1.39, 8.08, 2.82], [9.89, 0.42, 8.16]], "Hf": [[7.19, 9.11, 0.3], [7.21, 4.69, 9.73], [9.79, 1.52, 3.36], [2.0, 10.35, 8.35], [6.19, 4.67, 6.35], [9.77, 7.1, 0.92], [0.57, 10.6, 0.89]], "N": [[3.39, 1.04, 4.69], [0.23, 9.48, 8.17], [6.69, 6.49, 5.75], [6.83, 4.54, 3.06], [5.72, 10.46, 5.74], [9.81, 3.58, 3.15], [4.82, 4.67, 8.04], [4.65, 6.3, 2.51], [5.42, 4.75, 0.3], [0.25, 4.19, 8.87], [8.67, 5.22, 0.59], [2.72, 3.92, 3.74], [8.17, 2.99, 9.47], [9.17, 6.11, 4.94], [9.44, 10.5, 2.09], [6.48, 10.11, 2.04], [2.16, 7.08, 4.25], [7.82, 5.06, 7.81], [2.0, 0.92, 10.15], [1.16, 1.4, 2.38], [4.12, 5.59, 5.5], [1.32, 8.59, 1.07], [0.61, 1.66, 7.81]], "O": [[4.85, 7.65, 7.59], [5.57, 7.83, 10.52], [3.59, 1.03, 7.67], [3.32, 6.29, 10.27], [0.59, 6.91, 9.72], [7.36, 0.6, 10.42], [3.04, 8.82, 9.35], [0.53, 1.31, 4.96], [5.08, 1.49, 10.55], [2.12, 9.54, 3.68], [9.82, 0.54, 9.95], [2.18, 6.04, 7.36], [8.48, 1.15, 7.33], [8.09, 3.43, 5.76], [8.0, 8.64, 4.3], [10.54, 2.72, 0.38], [7.89, 2.33, 1.56], [5.38, 2.92, 5.47], [10.02, 6.66, 7.5], [5.88, 2.08, 7.83], [0.67, 5.25, 1.2], [8.05, 0.83, 4.27], [2.77, 9.46, 6.49], [0.08, 8.78, 5.3], [0.23, 3.94, 5.89], [10.29, 7.54, 2.83], [8.09, 8.2, 7.29], [5.91, 9.82, 8.94], [2.77, 3.17, 6.37], [3.08, 3.14, 9.2], [3.1, 3.36, 1.05], [5.08, 8.22, 4.4], [5.19, 1.97, 2.57], [7.91, 7.75, 1.64], [8.87, 8.26, 9.98]], "Y": [[6.89, 6.74, 3.43], [4.81, 10.27, 3.52]], "Zr": [[6.98, 1.48, 5.93], [5.01, 4.12, 2.35], [6.35, 8.42, 6.23], [9.13, 3.35, 7.74], [2.06, 5.22, 5.28], [1.4, 3.56, 2.19]]}}, "density": {"method": "The volume that VASP's r²SCAN+rVV10 gave after the learned potential's quench.", "known_error": "It was 4% from the measured density (root mean square) in 45 oxide glasses and dense films.", "g_per_cm3": 5.0}, "thermal_conductivity": {"method": "Calculated by the harmonic theory of Allen and Feldman, in r²SCAN+rVV10 without spin, by our plane-wave PAW DFT code. That relaxed the cell's atoms again at its volume, to 0.003 eV/Å, and found its force constants by perturbation theory, at 500 eV and Γ. They were interpolated to 4×4×4 wavevectors, with the long-ranged forces of the Born charges. A mode's diffusivity sums its couplings to the others by the heat flux, and we gave that sum's delta function a Gaussian's standard deviation of 1.4 meV, which is four spacings of the lower half of the modes. The modes have Bose–Einstein statistics, and the structure is frozen at every temperature. Anharmonicity, the long free paths of sound waves, any electrons' heat and a film's interfaces are left out.", "known_error": "It usually reads low, and it failed its check on films. For about 55 bulk oxide glasses at room temperature, it gave a median 0.8 of the measured value, and 0.65 to 1.1 for eight in ten. About a quarter of those were measured as diffusivities, which we multiplied by our own heat capacities. For 19 oxide and nitride films the median was 0.8 too, but that range was 0.5 to 1.6, and it predicted the changes between one laboratory's films no better than assuming none. In–Zn and In–Ga–Zn oxides read 0.45 to 0.75, and no oxide of Hf or Zr could be checked. Other temperatures are nearly unchecked, and the cold values can be much lower still, as Si₃N₄'s was at 100 K.", "at_300_k_w_per_m_k": 0.956, "along_x_y_and_z_at_300_k_w_per_m_k": [0.928, 0.919, 1.02], "by_temperature_w_per_m_k": {"100 K": 0.408, "150 K": 0.607, "200 K": 0.76, "250 K": 0.873, "300 K": 0.956, "400 K": 1.06, "500 K": 1.13, "600 K": 1.17}}, "dielectric_response": {"method": "Perturbation theory in r²SCAN+rVV10 by our DFT code, on a shifted 2×2×2 mesh, with the ions' part from the harmonic modes at Γ. One soft mode can dominate that part in a cell.", "known_error": "These weren't themselves checked against measurements. In 356 oxide cells both constants were a median 2% above those of a method in VASP, whose static constant erred by about 25% against measured oxides. That one was 1.6 to 1.8 times too high for five of nine films with much La or Zr, and only 0.4 to 0.6 of the four highest measured constants, those of Nb₂O₅, SrTa₂O₆, LaLuO₃ and a bismuth borate.", "electronic_dielectric_constant": 4.36, "static_dielectric_constant": 16.5, "mean_born_charges_e": {"Al": 2.76, "Hf": 4.45, "N": -2.72, "O": -2.26, "Y": 3.67, "Zr": 4.79}}, "run_times": ["r²SCAN+rVV10 relaxation, perturbation theory with a field and Allen–Feldman sums in our DFT code (100 atoms): 459 s on 16 vCPUs (AMD EPYC)."]}